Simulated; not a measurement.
{"formula": "Ni3CuBe2", "space_group": "P4/mmm", "property": "orbital make-up of the electronic states", "method": {"name": "r²SCAN, with Löwdin's projections of the states", "program": "our DFT code", "known_error": "In our tests on 61 crystals, our DFT code and VASP agreed within 0.05 eV on a centre and 1 point on a share nine times in ten, but another choice of orbitals often changes a share by 10 to 60% of itself, and typically moves a centre by 0.1 eV, or by 0.3 for an early metal's d and 0.7 for a metal's p."}, "notes": ["Our DFT code projects the states on free atoms' orbitals, made orthogonal by Löwdin's method, and our own script averages over energy, so counts and shares are approximate.", "A shell's centre is the mean energy of the middle 80% of its filled states, over all its element's atoms, and its marks are the means around their 10% and 90% points. Its count includes its share of the bonds, so a formally empty shell has one too.", "Energies are from the Fermi level, and states are counted down to −12 eV. A shell may have gaps between its marks, so its centre is a mean and needn't be a level. Weight in a distant band can pull a mark far out, and the centre too.", "Densities of states are of both spins, and are converged to about 5%, except beside narrow peaks and in dips. Those at the Fermi level are averaged over about 0.1 eV, so beside a steep edge they take in its tail.", "The rest of the states lies in shells that aren't named, such as most elements' outer s, or in no orbital, as between the atoms. Most metals' empty p shells aren't projected on, so their neighbours' counts and shares take in part of that weight."], "structure": {"cell": {"a": 2.567, "c": 8.555}, "sites": [["Ni", "1a", 0, 0, 0], ["Ni", "2g", 0, 0, 0.3026], ["Cu", "1d", 0.5, 0.5, 0.5], ["Be", "2h", 0.5, 0.5, 0.1548]], "relaxed_in": "r²SCAN", "starting_structure": "a calculated one from the Alexandria database"}, "values": {"filled_shells": {"Ni 3d": {"electrons_per_atom": 8.9, "centre_eV": -2.12, "lower_mark_eV": -4.1, "upper_mark_eV": -0.8}, "Cu 3d": {"electrons_per_atom": 9.7, "centre_eV": -2.88, "lower_mark_eV": -4.3, "upper_mark_eV": -1.2}}, "states_at_the_fermi_level_per_eV_per_atom": 0.32, "mean_states_per_eV_per_atom_in_ranges_from_the_fermi_level": {"−1.5 to 0 eV": 1.24, "−0.3 to 0 eV": 0.35, "0 to 0.3 eV": 0.31, "0 to 1.5 eV": 0.33}, "shares_at_the_fermi_level_percent": {"Ni 3d": 61, "Cu 3d": 8, "the rest": 31}, "states_at_the_fermi_level_per_eV_per_atom_of_its_element": {"Ni 3d": 0.39, "Cu 3d": 0.15}}, "ground_state": {"method": "r²SCAN", "program": "our DFT code", "energy_above_hull_meV_per_atom": 10, "magnetic_order": "none"}, "repeats": [{"of": "the analysis of the shells", "report": ["Our own script projected VASP's r²SCAN states of our DFT code's structure on free atoms' orbitals, made orthogonal by Löwdin's method, so counts and shares are approximate.", "Filled states per atom, of the shells that this analysis covers, with their centre, and in brackets their mean energies around the 10% and the 90% mark: Ni 3d, 8.9 electrons at −2.11 eV (−4.11 to −0.78); Cu 3d, 9.7 electrons at −2.89 eV (−4.30 to −1.17).", "Energies are from the Fermi level, and states are counted down to −12 eV. A shell may have gaps between its marks, and a little weight in a distant band can pull either one far out."]}, {"of": "the analysis of the Fermi level", "report": ["Our own script projected VASP's r²SCAN states of our DFT code's structure on free atoms' orbitals, made orthogonal by Löwdin's method, so counts and shares are approximate.", "States at the Fermi level, per eV and per atom of each element: Ni 3d 0.390 and Cu 3d 0.153. So the states there are 61% Ni 3d, 8% Cu 3d and 31% in other orbitals.", "All the states, of both spins, per eV and atom: 0.320 at the Fermi level. Below it they average 0.350 over 0.3 eV and 1.239 over 1.5 eV, and above it 0.313 and 0.331.", "Within 1.5 eV of the Fermi level, and averaged over about 0.1 eV, that density is highest (1.92) at −1.35 eV. It is lowest (0.27) at the upper end of that range."]}], "notes_on_the_results": {"notes": ["Within 1.5 eV of the Fermi level the density of states, per eV and atom and averaged over about 0.1 eV, is highest (1.93) at −1.35 eV. Within 1.5 eV of the Fermi level it is lowest (0.27) at the upper end of that range."]}, "run_times": {"this_property": ["Our DFT code, r²SCAN single point with density of states (6 atoms, 784 k-points, 5,000-point k-mesh for the density of states): 32 s on 4 vCPUs (Intel Xeon)."]}}